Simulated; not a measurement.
{"guest": "Ru", "face": "NiSi(111)", "about": "Ru in place of Si, from the face inwards. That bears on whether it gathers at the face of a growing film of NiSi, or is buried in it. The face was cut from the crystal with a = 5.16, b = 3.36, c = 5.60 Å, with Ni and Si outermost.", "method": "Plane-wave PAW DFT in VASP 6.6.1, with its usual datasets at 450 eV. rev-vdW-DF2 made the structures, from the proposals of the learned potential PET-MAD. RPBE, BEEF-vdW and r²SCAN+rVV10 are single points on those, with all lengths scaled to each one's own lattice. The face is an ideal one, in a small cell with no other defect, and energies are electronic unless they say otherwise. The slab is Ni36Si40, 10.7 Å thick with its lowest 26 atoms held, in a cell of 0.77 nm² by 24.3 Å. Its k-mesh is 2×3 shifted for structures and 4×5 shifted for energies, which are extrapolated from a Gaussian smearing of 0.2 eV, and have a dipole correction. The slab's runs have no spin, and each state was tested for a magnet from one start in rev-vdW-DF2. As the clean slab relaxed, an atom moved by 0.33 Å from the ideal cut. Against rev-vdW-DF2's, lengths are +1.0% in RPBE, +0.5% in BEEF-vdW, -0.8% in r²SCAN+rVV10. The guest is counted from solid Ru, and the atom that it replaces from solid Si, which needn't be in equilibrium with this compound.", "search": "One Si atom was replaced in each of 4 of its planes. At each site, PET-MAD relaxed 32 starts up to 1.5 Å off the site, and DFT the lowest one or two that stayed within 2.4 Å of it and left the other atoms on theirs. Any structure in which whole planes of the film had slid was set aside, even if lower, since these values are for the unfaulted film. The guest may be lower between the atoms, on top of the face, or where a neighbour has filled the site, none of which is sought here, and nor is any barrier.", "known_errors": ["Our check against measurements, mostly quoted ones, had only lone atoms in pure metals, with no halogen and only two on a lattice site. It added the interstitials' zero-point energies. For the deepest H's energy against the enthalpy of solution in the bulk, in 14 cases (H), rev-vdW-DF2 was off by a mean 0.11 eV (24% of their mean size), and by 21% in the changes between them, which met our mark. The first figure is 42% in RPBE, 52% in BEEF-vdW and 23% in r²SCAN+rVV10. For the face's state against the deepest, beside the enthalpy of segregation, in 15 cases (C, S, Si and H), rev-vdW-DF2 was off by a mean 0.29 eV (23% of their mean size), and by 56% in the changes between them, which missed our mark. The first figure is 25% in RPBE, 25% in BEEF-vdW and 30% in r²SCAN+rVV10. Those on a lattice site were off by 0.70 eV (50%) and 0.75 eV (79%), against measurements that we had marked beforehand as weak.", "In random samples, the differences between a case's states and tops moved by a mean 0.01 eV (1% of their mean size) and at most 0.10 eV, in 174 cases, with two more k-points each way in rev-vdW-DF2. Lone atoms' formation energies then moved by a mean 0.01 eV (1% of their mean size) and at most 0.14 eV, in 171 cases. The Bader charges' grid wasn't tested.", "Our DFT code, a second code with its own datasets, differed on the energies between states and tops by a mean 0.02 eV (1% of their mean size) and at most 0.14 eV, in 122 cases, and in r²SCAN+rVV10 by a mean 0.02 eV (1% of their mean size) and at most 0.15 eV, in 122 cases. It didn't repeat the formation energies.", "On lattice sites, a larger slab moved those differences in rev-vdW-DF2 by a mean 0.11 eV (13% of their mean size) and at most 0.53 eV, in 18 cases, and the formation energies by a mean 0.09 eV (5% of their mean size) and at most 0.59 eV, in 20 cases.", "Between the atoms, a larger slab moved those differences in rev-vdW-DF2 by a mean 0.08 eV (4% of their mean size) and at most 0.37 eV, in 9 cases, and the formation energies by a mean 0.05 eV (4% of their mean size) and at most 0.20 eV, in 9 cases.", "With three times the starts, on the same potential, 1 of 119 states and 1 of 15 tops were new or over 0.05 eV lower."], "sites": [{"site_under_the_outermost_atoms_Å": 0.0, "the_guest_lies": "beside or over the vacancy, rather than in it", "formation_energy_eV": {"rev-vdW-DF2": 1.9, "RPBE": 1.45, "BEEF-vdW": 1.36, "r²SCAN+rVV10": 1.82, "range": "0.54 eV, 33% of their mean size", "signs": "agree"}, "energy_over_that_at_4.9_Å_eV": {"rev-vdW-DF2": -0.58, "RPBE": -0.81, "BEEF-vdW": -0.8, "r²SCAN+rVV10": -0.73, "range": "0.23 eV, 32% of their mean size", "signs": "agree"}, "in_rev-vdW-DF2": {"move_off_the_site_Å": 0.82, "height_over_the_clean_face's_outermost_atoms_Å": -0.15, "nearest_neighbours_Å": {"Si": [2.32, 2.44, 2.49, 2.52], "Ni": [2.46, 2.66, 2.77, 2.79]}, "bader_charge_e": -0.5, "largest_move_of_a_film_atom_Å": 1.27, "it_and_its_neighbours_Å": "Ru 0.00 0.00 -0.15; Si -1.71 1.56 -0.27; Si -0.86 -2.27 -0.37; Ni 0.22 1.40 -2.15; Si -1.19 -0.36 -2.31; Si 1.38 2.10 -0.36; Ni -2.55 -0.70 -0.42; Ni 2.42 0.03 -1.50; Ni 1.35 -2.38 -0.71"}}, {"site_under_the_outermost_atoms_Å": 0.3, "the_guest_lies": "beside or over the vacancy, rather than in it", "formation_energy_eV": {"rev-vdW-DF2": 1.66, "RPBE": 1.2, "BEEF-vdW": 1.18, "r²SCAN+rVV10": 1.58, "range": "0.48 eV, 34% of their mean size", "signs": "agree"}, "energy_over_that_at_4.9_Å_eV": {"rev-vdW-DF2": -0.81, "RPBE": -1.05, "BEEF-vdW": -0.98, "r²SCAN+rVV10": -0.97, "range": "0.24 eV, 25% of their mean size", "signs": "agree"}, "in_rev-vdW-DF2": {"move_off_the_site_Å": 1.82, "height_over_the_clean_face's_outermost_atoms_Å": -0.66, "nearest_neighbours_Å": {"Si": [2.28, 2.37, 2.49, 2.58], "Ni": [2.4, 2.63, 2.64, 2.65]}, "bader_charge_e": -0.65, "largest_move_of_a_film_atom_Å": 1.41, "it_and_its_neighbours_Å": "Ru 0.00 0.00 -0.66; Si -1.14 -1.91 -0.18; Si -1.93 1.13 0.14; Ni 2.10 1.16 -0.59; Si -0.54 -1.22 -2.76; Si 0.37 2.55 -0.44; Ni -2.42 -0.32 -1.65; Ni 1.70 -0.43 -2.63; Ni -0.51 1.07 -3.03"}}, {"site_under_the_outermost_atoms_Å": 2.5, "the_guest_lies": "beside or over the vacancy, rather than in it", "formation_energy_eV": {"rev-vdW-DF2": 1.94, "RPBE": 1.45, "BEEF-vdW": 1.43, "r²SCAN+rVV10": 1.85, "range": "0.51 eV, 31% of their mean size", "signs": "agree"}, "energy_over_that_at_4.9_Å_eV": {"rev-vdW-DF2": -0.53, "RPBE": -0.81, "BEEF-vdW": -0.73, "r²SCAN+rVV10": -0.7, "range": "0.28 eV, 40% of their mean size", "signs": "agree"}, "in_rev-vdW-DF2": {"move_off_the_site_Å": 1.19, "height_over_the_clean_face's_outermost_atoms_Å": -1.54, "nearest_neighbours_Å": {"Si": [2.37, 2.42, 2.44, 2.47], "Ni": [2.42, 2.55, 2.66, 2.78]}, "bader_charge_e": -0.53, "largest_move_of_a_film_atom_Å": 0.84, "it_and_its_neighbours_Å": "Ru 0.00 0.00 -1.54; Si 1.37 -1.79 -0.81; Si -2.03 0.42 -0.30; Ni 0.05 1.49 0.37; Si -1.20 -1.18 -3.30; Si 2.07 0.49 -0.27; Ni 1.10 -1.64 -3.15; Ni -2.20 0.91 -2.72; Ni -0.69 -2.69 -1.58"}}, {"site_under_the_outermost_atoms_Å": 4.9, "the_guest_lies": "in the site", "formation_energy_eV": {"rev-vdW-DF2": 2.47, "RPBE": 2.26, "BEEF-vdW": 2.16, "r²SCAN+rVV10": 2.55, "range": "0.39 eV, 17% of their mean size", "signs": "agree"}, "in_rev-vdW-DF2": {"move_off_the_site_Å": 0.53, "height_over_the_clean_face's_outermost_atoms_Å": -4.49, "nearest_neighbours_Å": {"Si": [2.44, 2.63, 2.64, 2.79], "Ni": [2.47, 2.48, 2.54, 2.67, 2.7, 2.77, 2.89]}, "bader_charge_e": -0.26, "largest_move_of_a_film_atom_Å": 0.65, "it_and_its_neighbours_Å": "Ru 0.00 0.00 -4.49; Si 0.78 -1.92 -3.21; Ni -2.34 -0.02 -5.30; Ni 0.07 0.05 -2.01; Ni 1.99 1.56 -4.21; Si -1.21 -2.03 -5.65; Si -2.00 -0.74 -2.93; Ni -0.35 1.34 -6.77; Ni 1.91 0.02 -6.41; Ni 1.04 -2.36 -5.49; Si 0.19 2.21 -2.79; Ni -2.05 1.52 -3.13"}}], "doubts": ["Some of these results are doubtful; see the notes after them."], "notes_on_the_results": {"doubts": ["The state at 0.0 Å has a whole plane of the film shifted sideways by 0.4 Å, so its energy may depend on the slab's size.", "The state at 0.0 Å isn't the lowest that was found. A structure with one of the film's atoms moved by over 1.5 Å lies 0.31 eV lower, in rev-vdW-DF2 on the structures' mesh, and such structures weren't sought for themselves.", "The state at 0.3 Å has one of the film's atoms 1.4 Å off its site, so its energy includes that rearrangement.", "The state at 2.5 Å has a whole plane of the film shifted sideways by 0.3 Å, so its energy may depend on the slab's size."]}, "run_times": ["rev-vdW-DF2 single points on a crystal at several volumes in VASP, 3 runs (2 to 8 atoms): 370 to 1,259 s each on 16 vCPUs (AMD EPYC).", "RPBE single points on a crystal at several volumes in VASP, 3 runs (2 to 8 atoms): 23 to 200 s each on 16 vCPUs (AMD EPYC).", "BEEF-vdW single points on a crystal at several volumes in VASP, 3 runs (2 to 8 atoms): 384 to 592 s each on 16 vCPUs (AMD EPYC).", "r²SCAN+rVV10 single points on a crystal at several volumes in VASP, 3 runs (2 to 8 atoms): 132 to 719 s each on 16 vCPUs (AMD EPYC).", "a search with the learned potential PET-MAD, 5 runs (76 atoms): 60 to 129 s each on 16 vCPUs (AMD EPYC).", "rev-vdW-DF2 relaxation of a slab in VASP, with the learned potential PET-MAD choosing the steps, 9 runs (76 atoms): 430 to 1,208 s each on 16 vCPUs (AMD EPYC, Intel Xeon).", "rev-vdW-DF2 single point on a slab in VASP, with Bader's charges by critic2, 5 runs (76 atoms): 484 to 1,049 s each on 16 vCPUs (AMD EPYC, Intel Xeon).", "RPBE, BEEF-vdW and r²SCAN+rVV10 single points on a slab in VASP, 5 runs (76 atoms): 2,461 to 4,742 s each on 16 vCPUs (AMD EPYC, Intel Xeon).", "rev-vdW-DF2 test for spin in VASP, 5 runs (76 atoms): 2,060 to 4,757 s each on 16 vCPUs (AMD EPYC, Intel Xeon)."]}